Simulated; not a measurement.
{"formula": "UFe3B2", "space_group": "P6/mmm", "property": "magnetic ordering temperature, exchange couplings and magnons", "method": {"name": "r²SCAN linear response, with a classical Monte Carlo", "program": "The DFT code and UppASD 6.0.2"}, "notes": ["The spins are turned slightly, with all the electrons free to relax, and the energy is mapped on E = −Σ J e·e over pairs of unit vectors, so a positive J favours parallel spins.", "The response is on a k-mesh of 1,700 points, with 72 empty bands and a smearing of 0.1 eV.", "The Curie–Weiss temperature is much rougher than an ordering temperature, and can have the wrong sign where couplings compete.", "The remaining notes are on the crystal's structure and ground state.", "r²SCAN puts the magnetic metals Cr, Fe and Co too low in energy beside many of their compounds, so one that has been made can seem unstable, most of all where that element is among its competing phases.", "A partly filled 5f shell has several states in r²SCAN, and a calculation can end in one that is up to 0.1 eV per atom above the lowest, with another gap and another ranking of the magnetic orders. In our tests, r²SCAN's volumes for metals with moments on uranium ran from 4% too small to 7% too large.", "DFT can miss strong correlation in the 5f bands of uranium, so the real states at the Fermi level may be quite different.", "r²SCAN can give a metal moments that are too large, or that the real one lacks, and can choose the wrong order."], "caution": "Some of these results are doubtful; see the notes after them.", "structure": {"cell": {"a": 5.016, "c": 2.997}, "sites": [["U", "1a", 0, 0, 0], ["Fe", "3g", 0.5, 0, 0.5], ["B", "2c", "1/3", "2/3", 0]], "relaxed_in": "r²SCAN", "starting_structure": "a measured one from the Crystallography Open Database"}, "values": {"curie_temperature_K": null}, "ground_state": {"method": "r²SCAN", "program": "dft", "energy_above_hull_meV_per_atom": 60, "magnetic_order": "ferrimagnetic"}, "notes_on_the_results": {"notes": ["Because of the f moments of U, none of the figures below is given as a value.", "In this calculation it is a metal. Its spins are U 2.15 and Fe 1.12 μB, with what they induce around them. Spin–orbit coupling is left out, and the functional describes the f moments of U badly, so what follows may be far from the truth.", "The chief couplings in meV, each with the first atom's number of such neighbours and how their spins lie: Fe–Fe −10.7 (4 at 2.51 Å, parallel), +47.7 (2 at 3.00 Å, parallel), −9.7 (8 at 3.91 Å, parallel); U–Fe −44.8 (12 at 2.92 Å, opposed), −9.0 (12 at 4.60 Å, opposed); U–U +36.1 (2 at 3.00 Å, parallel). They are chosen by strength, number and nearness, and the strongest left out is Fe–Fe +15.3 (2 at 5.99 Å, parallel).", "All of one atom's couplings add up to: U +627, Fe +192 meV. In such a sum each counts as positive where it favours this order. The model fades them out between 7 and 14 Å, and each sum is of the faded ones, though the chief couplings are given whole. In the model, parallel spins lie 292 meV per spin above this order, with the structure held.", "This order isn't quite stable in the model, but cooling it in UppASD finds nothing that is lower by a thousandth of its energy.", "In a classical Monte Carlo (UppASD) it orders at 960 K, against 1390 K in mean field. Pairs with the small moments of Fe carry 95% of the couplings. Such moments change their size as they turn, which the model leaves out, so the temperatures are rough. Couplings that oppose this order cancel 38% of those that favour it. The Monte Carlo's figure is sensitive to errors in that share. The Curie–Weiss temperature is −1210 K. In a ferrimagnet the Curie–Weiss temperature describes only the susceptibility far above the transition, and says little about the transition itself.", "Since this order isn't stable in the model, it has no magnons.", "The remaining notes are on the crystal's structure and ground state.", "The ground state's moments on uranium are the spins alone, without the orbital moments that spin–orbit coupling brings. The real moments on uranium, and their order, may be quite different, and in many such metals they vanish."]}, "run_times": {"this_property": ["r²SCAN single point (6 atoms, 243 k-points, spin-polarised, light settings): 10 s on 4 vCPUs (AMD EPYC).", "r²SCAN single point with exchange couplings (6 atoms, 1,700 k-points, spin-polarised): 18 min on 16 vCPUs (AMD EPYC).", "UppASD, classical Heisenberg Monte Carlo temperature scan with the model's ground state (4 spins and 1,426 couplings per cell, supercells of some thousands of spins): 28 s on 16 vCPUs (Intel Xeon).", "Together these used 4.8 vCPU-hours."]}}